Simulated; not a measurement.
{"formula": "K2PdVS4", "space_group": "Fddd", "property": "electric field gradients and quadrupole couplings", "method": {"name": "r²SCAN+rVV10", "program": "dft", "known_error": "In our tests on 74 crystals, none a known magnet or with a U, 83 quadrupole couplings lay typically 10% from the measured ones, but small ones can be far off, and in four salts with nearly degenerate d orbitals Fe's Mössbauer splittings were mostly 1.6 to 3 times too large."}, "notes": ["The gradients are for atoms at rest. Vzz is the tensor's principal value of largest size. A coupling is the size of eQVzz/h, for the isotope's tabulated quadrupole moment Q (Stone, IAEA, INDC(NDS)-0833, 2021).", "The gradients are those of the magnetic state, whose order, uneven filling of the orbitals or slight distortion can give a site a gradient or an asymmetry that the structure's symmetry forbids. Where it makes a site's atoms differ, the largest is given. An NQR line leaves out the hyperfine field of that order, which would split it."], "caution": "Some of these results are doubtful; see the notes after them.", "structure": {"origin_choice": 2, "cell": {"a": 5.564, "b": 12.794, "c": 21.698}, "sites": [["K", "16g", 0.125, 0.125, 0.3024], ["Pd", "8a", 0.125, 0.125, 0.125], ["V", "8b", 0.125, 0.125, 0.625], ["S", "32h", 0.0983, 0.272, 0.8189]], "relaxed_in": "r²SCAN+rVV10", "starting_structure": "a calculated one from the Alexandria database"}, "values": {"sites": {"K": {"Vzz_1e21_V_per_m2": 1.53, "asymmetry": 0.69, "isotope": "39K", "quadrupole_coupling_size_MHz": 2.23, "highest_NQR_line_MHz": 1.2}, "Pd": {"Vzz_1e21_V_per_m2": null}, "V": {"Vzz_1e21_V_per_m2": -2.42, "asymmetry": 0.78, "Vzz_axis": "along a", "isotope": "51V", "quadrupole_coupling_size_MHz": 3.05, "highest_NQR_line_MHz": 0.611}, "S": {"Vzz_1e21_V_per_m2": 7.02, "asymmetry": 0.24, "isotope": "33S", "quadrupole_coupling_size_MHz": 11.8, "highest_NQR_line_MHz": 5.95}}}, "ground_state": {"method": "r²SCAN+rVV10", "program": "dft", "energy_above_hull_meV_per_atom": 82, "magnetic_order": "antiferromagnetic", "kind_of_order_is_decided_in_this_method": false}, "notes_on_the_results": {"notes": ["In 10²¹ V/m², Vzz comes out as +5.35 (asymmetry 0.29) at Pd. That isn't given as a value, since it's what is left of large parts that cancel, on which our codes have disagreed.", "By Löwdin's projections, V's d orbitals hold 3.83 electrons, and dxy + dx²−y² − (dxz + dyz)/2 − dz² is −0.07, with z along the axis of Vzz. These counts move charge from anions to cations, so they compare only between sites with like neighbours, and to about 0.03 electron. A positive imbalance makes Vzz more positive, but uneven p orbitals, which aren't counted, often outweigh it.", "At K and S, a coarser mesh of k-points may change the gradient by up to a quarter, or by 0.04 × 10²¹ V/m² where it is small.", "The remaining notes are on the crystal's structure and ground state.", "The magnetic order is undecided, since the lowest states are too close to rank with confidence. Only some starts reach its moments, and DFT often gives such a metal moments that the real one lacks, so this one's may not be real."]}, "run_times": {"this_property": ["r²SCAN+rVV10 single point with electric field gradients, 2 runs (16 atoms, spin-polarised): 5.8 min (320 k-points) and 7.0 min (540 k-points) on 16 vCPUs (Intel Xeon).", "r²SCAN+rVV10 single point (16 atoms, 320 k-points, spin-polarised): 2.8 min on 16 vCPUs (Intel Xeon).", "Together these used 4.1 vCPU-hours."]}}